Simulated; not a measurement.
{"formula": "AgMnS2", "space_group": "C2/m", "property": "altermagnetism and spin splitting", "method": {"name": "r²SCAN", "program": "dft", "known_error": "Its classing of a given order agreed with a second analysis for all 137 antiferromagnets in our tests, so it is as sure as the calculated order and structure."}, "notes": ["These values belong to the calculated collinear order, which may well not be the real one, and another order would have others.", "In the calculated order, spins are opposed in all of the Mn–Mn pairs at 3.50 Å and in none at 3.66 Å. The real crystal's pattern can be another.", "The remaining notes are on the crystal's structure and ground state.", "Without a U, r²SCAN can turn an insulating sulfide or selenide with moments into a metal, as r²SCAN did GaV₄S₈ in our tests, though most such metals had no gap in HSE06 either.", "r²SCAN can give a metal moments that are too large, or that the real one lacks, and can choose the wrong order."], "caution": "The crystal's structure or ground state is in some doubt; see the notes after the results.", "values": {"is_altermagnet": false, "largest_spin_moment_within_a_sphere_μB": 3.64}, "structure": {"cell": {"a": 5.976, "b": 3.658, "c": 7.672, "beta": 110.24}, "sites": [["Ag", "2a", 0, 0, 0], ["Mn", "2c", 0, 0, 0.5], ["S", "4i", 0.2463, 0, 0.3174]], "relaxed_in": "r²SCAN", "starting_structure": "a calculated one from the Alexandria database"}, "ground_state": {"method": "r²SCAN", "program": "dft", "energy_above_hull_meV_per_atom": 28, "magnetic_order": "antiferromagnetic"}, "notes_on_the_results": {"notes": ["It isn't an altermagnet, since a translation takes one spin's atoms to the other's, which makes the two spins' bands the same at every k-point. None of the orders that were searched is one.", "The remaining notes are on the crystal's structure and ground state.", "The crystal's relaxation began in space group R-3m with 4 atoms in the primitive cell, and didn't keep that symmetry.", "The pattern of the opposed spins is in doubt, since the order that was lowest in rougher runs seems to lack a change of structure by which the ground state gained.", "Against the structure on which the magnetic orders were first compared, the lowest one's relaxation strains the crystal by up to 11.9% and shifts atoms by up to 0.22 Å."]}}